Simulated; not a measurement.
{"formula": "Zr2MnCoIr2Al2", "space_group": "P-4m2", "property": "Mössbauer parameters", "of": {"nucleus": "193Ir"}, "method": {"name": "r²SCAN", "program": "dft", "known_error": "These runs use the DFT code's usual PAW data, as the ground state did."}, "notes": ["The hyperfine field rests on the calculated magnetic order, leaves out its orbital and dipolar parts, which can be as large, and isn't given as a value. It has hardly been tested at this nucleus, and may be several times off.", "Spin–orbit coupling is left out, which can move the gradients at and beside Ir. In our tests it moved some heavy elements' by next to nothing, and Bi's in Bi₂Se₃ by over half.", "The gradients are those of the magnetic state, whose order, uneven filling of the orbitals or slight distortion can give a site a gradient or an asymmetry that the structure's symmetry forbids.", "The remaining notes are on the crystal's structure and ground state.", "r²SCAN puts the magnetic metals Cr, Fe and Co too low in energy beside many of their compounds, so one that has been made can seem unstable, most of all where that element is among its competing phases.", "r²SCAN can give a metal moments that are too large, or that the real one lacks, and can choose the wrong order."], "structure": {"cell": {"a": 4.431, "c": 6.362}, "sites": [["Zr", "2g", 0, 0.5, 0.256], ["Mn", "1a", 0, 0, 0], ["Co", "1c", 0.5, 0.5, 0.5], ["Ir", "1b", 0.5, 0.5, 0], ["Ir", "1d", 0, 0, 0.5], ["Al", "2g", 0, 0.5, 0.7403]], "relaxed_in": "r²SCAN", "starting_structure": "a calculated one from the Open Quantum Materials Database"}, "values": {"sites": {"Ir1": {"isomer_shift_mm_per_s": 0.84, "quadrupole_splitting_mm_per_s": -0.48, "Vzz_1e21_V_per_m2": -3.13, "asymmetry": 0, "Vzz_axis": "along c", "contact_hyperfine_field_T": null}, "Ir2": {"isomer_shift_mm_per_s": 1.11, "quadrupole_splitting_mm_per_s": 0.6, "Vzz_1e21_V_per_m2": 3.88, "asymmetry": 0, "Vzz_axis": "along c", "contact_hyperfine_field_T": null}}, "mean_isomer_shift_mm_per_s": 0.98}, "ground_state": {"method": "r²SCAN", "program": "dft", "energy_above_hull_meV_per_atom": 57, "magnetic_order": "ferrimagnetic"}, "notes_on_the_results": {"notes": ["The parameters are for atoms at rest. Velocities are for the γ ray of 73 keV. The splitting has the sign of eQVzz, for the ground level's tabulated quadrupole moment Q of +751 mb (Stone, IAEA, INDC(NDS)-0833, 2021). A site's number counts its element's sites in the structure's order.", "At Ir1 the calculation gives a contact hyperfine field of +13.6 T, counted as positive along the crystal's net spin moment.", "At Ir2 the calculation gives a contact hyperfine field of −17.8 T, counted as positive along the crystal's net spin moment.", "By Löwdin's projections in the DFT code, Ir1's d orbitals hold 8.06 electrons, and dxy + dx²−y² − (dxz + dyz)/2 − dz² is +0.01, with z along the axis of Vzz; Ir2's d orbitals hold 8.03 electrons, and dxy + dx²−y² − (dxz + dyz)/2 − dz² is −0.01, with z along the axis of Vzz. These counts move charge from anions to cations, so they compare only between sites with like neighbours, and to about 0.03 electron. A positive imbalance makes Vzz more positive, but uneven p orbitals, which aren't counted, often outweigh it.", "The isomer shift is against Ir metal, from the density at the nucleus by a straight line that is fitted to the measured shifts of 7 sites. So few sites make the known error itself unsure, and five of them are complex ions, which we calculated in salts of our own choice."]}, "run_times": {"this_property": ["r²SCAN single point with electric field gradients (8 atoms, 3,042 k-points, spin-polarised): 3.2 min on 4 vCPUs (Intel Xeon).", "r²SCAN single point with electric field gradients on a coarser k-mesh as a check (8 atoms, 1,372 k-points, spin-polarised): 4.3 min on 4 vCPUs (Intel Xeon).", "r²SCAN single point (8 atoms, 720 k-points, spin-polarised): 80 s on 4 vCPUs (AMD EPYC).", "Together these used 35 vCPU-minutes."]}}